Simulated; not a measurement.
{"formula": "Na2AuSb", "space_group": "Cmcm", "property": "point defect", "of": {"defect": "interstitial H"}, "method": {"name": "DD-RSH-CAM supercell at one k-point, with the atoms held where r²SCAN+rVV10 left them after a search in PBEsol, and corrected for its size", "program": "Our DFT code for the hybrid's energies, with VASP 6.6.1 for the search and the defect's orbitals, our DFT code for the band gap and the permittivities, our DFT code for the step to the valence-band top, and pydefect 0.10.1 for the correction", "known_error": "Hydrogen's levels were 0.13 eV from measured ones on average in eight semiconductors. Any check of this hybrid's levels against measurement, here or in the notes, used r²SCAN's step from the supercell's highest filled level to the valence-band top. None was repeated with the hybrid's own step, which is used here. That step is calculated in our DFT code. Those checks against measurement, and any on this hybrid's levels in the notes, took its energies from VASP, and weren't repeated with our DFT code's, which are used here."}, "notes": ["Charges from +1 to −1 were calculated, in a supercell of 48 atoms whose images lie 10.9 Å apart. There, at one mean-value k-point, away from Γ, VASP relaxed eleven defect structures with PBEsol, and then, with r²SCAN+rVV10, the best at each charge that the defect held. A relaxation stops, often at its first step in the second functional, once it is predicted to gain under 4 meV more in the first or 8 meV in the second, and that gain is counted. One that runs out of steps may have up to 50 meV left. The size correction (after Kumagai and Oba) uses a static permittivity of 11 to 29 by axis.", "Only its likeliest places were calculated, so a lower one may have been missed. Only the nearest neighbours are listed, so longer bonds may be left out.", "The remaining notes are on the crystal's structure and ground state.", "Without spin–orbit coupling, a narrow gap in r²SCAN+rVV10 of a compound of Sb, Te, Hg or Tl can be too wide as well as too narrow.", "With spin–orbit coupling a gap in r²SCAN+rVV10 is usually too narrow, so it needn't be nearer the real one than the gap without."], "structure": {"cell": {"a": 9.181, "b": 7.519, "c": 5.82}, "sites": [["Na", "8g", 0.1784, 0.3365, 0.25], ["Au", "4a", 0, 0, 0], ["Sb", "4c", 0, 0.7019, 0.25]], "relaxed_in": "r²SCAN+rVV10", "starting_structure": "a measured one from the Crystallography Open Database"}, "values": {"host_band_gap_eV": 0.8, "stable_charges": [1, -1], "transition_levels": [{"charges": "+1/-1", "above_valence_band_eV": 0.67, "below_conduction_band_eV": 0.13}]}, "ground_state": {"method": "r²SCAN+rVV10", "program": "our DFT code", "energy_above_hull_meV_per_atom": 0, "magnetic_order": "none"}, "notes_on_the_results": {"notes": ["VASP then ran DD-RSH-CAM on three of the defect's structures and on the perfect cell, with the atoms held. Those are the states that were stable in r²SCAN or might become so, and the hybrid hasn't tested any other charge. The valence-band top is the perfect cell's highest level, moved by DD-RSH-CAM's own step from its k-point to the true top, and the gap of 0.8 eV is DD-RSH-CAM's by our DFT code. These values leave out spin–orbit coupling, which narrows the ground state's gap by 0.15 eV. The step from the perfect cell's highest filled level to the valence-band top is 0.36 eV, by two DD-RSH-CAM runs in our DFT code on r²SCAN+rVV10's structures: the perfect supercell at its one k-point, and the crystal's own cell on a k-mesh. Having only one k-point shifts that level, usually downwards through the exact exchange, and counting the step from it cancels that error. DD-RSH-CAM's share of exact exchange falls from 100% at short range to 7% at long range, which is the inverse of the crystal's electronic permittivity, and is half way between at 0.4 Å. Where a band edge is made of d levels whose shell isn't full, DD-RSH-CAM's gap can be far too wide: by 1 to 3 eV in the monoxides from MnO to NiO (Liu et al., 2020, J. Phys.: Condens. Matter 32, 015502). In our tests it is 0.7 eV too wide in TiO₂, whose shell is empty, and in LiCoO₂, whose cobalt has no moment, it is 6.5 eV where HSE06 gives 4.2. Our DFT code then ran each of VASP's DD-RSH-CAM supercells again, with its own PAW files, starting from VASP's spins, and sought no other spin. The hybrid's energies and forces, the potentials for its size corrections and the perfect cell's levels are all our DFT code's. VASP's runs give only the shapes and heights of the defect's orbitals, which decide whether a state counts, and the atoms' shares of the spin.", "As the Fermi level rises through the gap, the defect's charge goes from +1 to −1. (+1/−1) lies 0.67 eV above the valence-band top and 0.13 eV below the conduction-band bottom. It takes more than one electron at once (negative U), and there the charge 0 lies 0.12 eV higher.", "Counting from the valence-band top, the study from r²SCAN+rVV10's energies, in HSE06's gap of 0.7 eV, has (+1/−1) at 0.61 eV. That puts (+1/−1) 0.05 eV below HSE06's conduction-band bottom.", "At a charge of +1, it has 1 Au at 1.80 Å, 1 Sb at 1.90 Å and 1 Na at 2.35 Å. At a charge of −1, it has 1 Au at 1.83 Å and 3 Na at 2.13 to 2.39 Å."]}, "run_times": {"this_property": ["Our DFT code, r²SCAN DFPT permittivity and Born charges with their ground state (8 atoms, 192 k-points, 1,200-point k-mesh for the density and further k-points of its own for the field's response): 89 s on 16 vCPUs (AMD EPYC).", "Our DFT code, RPA@r²SCAN dielectric matrix at one q-point with its ground state (8 atoms, 2 k-points, 838 empty bands, 150 eV screening cutoff): 18 s on 16 vCPUs (Intel Xeon).", "Our DFT code, DD-RSH-CAM single point (8 atoms, 105 k-points): 1.7 min on 16 vCPUs (Intel Xeon).", "Our DFT code, DD-RSH-CAM's screened stand-in single point with band energies (8 atoms, 105 k-points, bands at 7 k-points): 2.1 min on 16 vCPUs (AMD EPYC).", "Our DFT code, r²SCAN single point, 2 runs (8 atoms): 9 s (48 k-points) and 17 s (192 k-points) on 4 vCPUs (Intel Xeon).", "Our DFT code, r²SCAN single point with band energies, 2 runs (8 atoms, 120 k-points): 19 s (bands at 64 k-points) and 23 s (bands at 118 k-points) on 4 vCPUs (AMD EPYC).", "Our DFT code, HSE06 single point with band energies (8 atoms, 105 k-points, bands at 7 k-points): 1.9 min on 16 vCPUs (AMD EPYC).", "Our DFT code, r²SCAN single point with band energies (8 atoms, 108 k-points, bands at 4 k-points): 11 s on 4 vCPUs (AMD EPYC).", "Our DFT code, r²SCAN DFPT Γ-point phonons, permittivity and Born charges with their ground state (8 atoms, 192 k-points, 1,200-point k-mesh for the density and further k-points of its own for the field's response): 1.8 min on 16 vCPUs (AMD EPYC).", "pydefect, finite-size charge corrections, 15 runs: 2 to 4 s each on 4 vCPUs, summing to 41 s.", "Our DFT code, DD-RSH-CAM single point of the perfect supercell for the step to the valence-band top (48 atoms, 1 k-point): 18 s on 16 vCPUs (Intel Xeon).", "Our DFT code, DD-RSH-CAM single point with band edges for the step to the valence-band top (8 atoms, 125 k-points): 25 s on 16 vCPUs (Intel Xeon).", "Our DFT code, DD-RSH-CAM single point of a supercell, 4 runs (1 k-point): from 2.6 min (48 atoms) to 7.8 min (49 atoms, spin-polarised) on 4 vCPUs (Intel Xeon), summing to 17 min.", "Its runs, timed or not, include those on the perfect crystal, and the semilocal search for the defect's structures."]}}